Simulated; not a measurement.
{"series": "Wet etching by H₂SO₅, as an oxidant, with 3 further water molecules: Ge(SiH₃)–SiH₃, with H or OH on the centre", "what_changes": "the number of OH groups on the centre", "about": "These values are gathered from the members' own records, and the series may have further members that aren't given here. A pair of members is compared in the methods that have both. The methods disagree on it if two put it in opposite orders, each by more than any stated margin, and it's otherwise too close to tell if one is within that margin. Signs are counted likewise. A percentage is null where the mean size is within the margin. Agreement between methods doesn't show that they're right.", "quantities": [{"quantity": "the free-energy barrier at 25 °C, in kJ/mol, as the largest rise from the separate reactants, their complex or an intermediate", "methods_and_checks": ["Each cluster is a free molecule, whose name gives the bond that breaks after a dash, or as atoms 1 and 2 of its SMILES, and one step's rate isn't a film's etch rate. The functionals' values are def2-TZVPD single points by PySCF 2.15.1, in SMD water unless another continuum is named, on B3LYP-D4's structures, which a learned potential proposed, and with B3LYP-D4's vibrations. Any CCSD(T) is Psi4 1.11's DLPNO, with MP2's correction to the basis limit and ωB97M-V's solvation. The separate reactants are the cluster alone, and the etchant with its waters, each at 1 mol/L but for water, which is pure. Every method's barrier is along the path whose top is the lowest found by ωB97M-V, though it may start from a minimum beside that path, and every method's highest free energy is on that same path, which needn't be the lowest by the other methods. These calculations missed their check against measurements. ωB97M-V's barriers are 13 kJ/mol (17%) off on average for molecules in water, and order 49 of 53 clearly different pairs rightly, but its differences are about as far off as the measured ones are large. Against films' etch rates it's 27 kJ/mol (30%) off for Si, Ge and their compounds, and 44 (54%) too low for metals' oxides. It orders only 24 of 35 clear pairs of films rightly, and wrongly makes nitride faster than silica in dilute HF, and Ge slower than Si in H₂O₂.", "In our oxidations by peroxides, ωB97M-V is on average 14 kJ/mol (about 12% of the barrier) above CCSD(T) at 100 highest saddles whose O–O is over 1.7 Å, by up to 49, but on average level with it at 292 shorter ones. So a barrier with a long O–O is probably too high, and its choice between two mechanisms with unlike O–O lengths is unreliable.", "The products' complex is the lowest oxidised form that was found, which may lie further steps beyond the last saddle.", "The etchant's parts start together, and the cost of bringing them together from a dilute bath is left out."], "members": [{"member": "GeH₂(SiH₃)–SiH₃", "note": "Oxidation in one step. Its zero leaves out the coming together of HSO₅⁻ and H₃O⁺ from a dilute bath, whose free energy is +20 kJ/mol by ωB97M-V at 1 mol/L, from three waters round each.", "ωB97M-V": 130.4, "PBE0-D3(BJ)": 108.9, "r²SCAN-D4": 78.2, "LC-ωPBE-D3(BJ)": 147.2, "ωB97M-V in C-PCM": 142.1}, {"member": "GeH(SiH₃)(OH)–SiH₃", "note": "Oxidation in one step. Its zero leaves out the coming together of HSO₅⁻ and H₃O⁺ from a dilute bath, whose free energy is +20 kJ/mol by ωB97M-V at 1 mol/L, from three waters round each.", "ωB97M-V": 80.7, "PBE0-D3(BJ)": 73.2, "r²SCAN-D4": 55.1, "LC-ωPBE-D3(BJ)": 95.8, "ωB97M-V in C-PCM": 86.3}], "agreement": {"margin": 4.0, "all methods": {"on_each_member's_sign": {"agree": 2, "disagree": 0}, "on_each_pair's_order": {"agree": 1, "disagree": 0}}, "PBE0-D3(BJ) against ωB97M-V": {"on_each_member's_sign": {"agree": 2, "disagree": 0}, "on_each_pair's_order": {"agree": 1, "disagree": 0}, "mean_difference": -14.5, "mean_absolute_difference_as_percent_of_the_mean_size": 13.7, "mean_absolute_difference_in_changes_between_members_as_percent_of_their_mean_size": 28.2}, "r²SCAN-D4 against ωB97M-V": {"on_each_member's_sign": {"agree": 2, "disagree": 0}, "on_each_pair's_order": {"agree": 1, "disagree": 0}, "mean_difference": -38.9, "mean_absolute_difference_as_percent_of_the_mean_size": 36.9, "mean_absolute_difference_in_changes_between_members_as_percent_of_their_mean_size": 53.5}, "LC-ωPBE-D3(BJ) against ωB97M-V": {"on_each_member's_sign": {"agree": 2, "disagree": 0}, "on_each_pair's_order": {"agree": 1, "disagree": 0}, "mean_difference": 15.9, "mean_absolute_difference_as_percent_of_the_mean_size": 15.1, "mean_absolute_difference_in_changes_between_members_as_percent_of_their_mean_size": 3.4}, "ωB97M-V in C-PCM against ωB97M-V": {"on_each_member's_sign": {"agree": 2, "disagree": 0}, "on_each_pair's_order": {"agree": 1, "disagree": 0}, "mean_difference": 8.65, "mean_absolute_difference_as_percent_of_the_mean_size": 8.2, "mean_absolute_difference_in_changes_between_members_as_percent_of_their_mean_size": 12.3}}}, {"quantity": "the path's highest free energy above the separate reactants at 25 °C, in kJ/mol", "methods_and_checks": ["Each cluster is a free molecule, whose name gives the bond that breaks after a dash, or as atoms 1 and 2 of its SMILES, and one step's rate isn't a film's etch rate. The functionals' values are def2-TZVPD single points by PySCF 2.15.1, in SMD water unless another continuum is named, on B3LYP-D4's structures, which a learned potential proposed, and with B3LYP-D4's vibrations. Any CCSD(T) is Psi4 1.11's DLPNO, with MP2's correction to the basis limit and ωB97M-V's solvation. The separate reactants are the cluster alone, and the etchant with its waters, each at 1 mol/L but for water, which is pure. Every method's barrier is along the path whose top is the lowest found by ωB97M-V, though it may start from a minimum beside that path, and every method's highest free energy is on that same path, which needn't be the lowest by the other methods. These calculations missed their check against measurements. ωB97M-V's barriers are 13 kJ/mol (17%) off on average for molecules in water, and order 49 of 53 clearly different pairs rightly, but its differences are about as far off as the measured ones are large. Against films' etch rates it's 27 kJ/mol (30%) off for Si, Ge and their compounds, and 44 (54%) too low for metals' oxides. It orders only 24 of 35 clear pairs of films rightly, and wrongly makes nitride faster than silica in dilute HF, and Ge slower than Si in H₂O₂.", "In our oxidations by peroxides, ωB97M-V is on average 14 kJ/mol (about 12% of the barrier) above CCSD(T) at 100 highest saddles whose O–O is over 1.7 Å, by up to 49, but on average level with it at 292 shorter ones. So a barrier with a long O–O is probably too high, and its choice between two mechanisms with unlike O–O lengths is unreliable.", "The products' complex is the lowest oxidised form that was found, which may lie further steps beyond the last saddle.", "The etchant's parts start together, and the cost of bringing them together from a dilute bath is left out."], "members": [{"member": "GeH₂(SiH₃)–SiH₃", "ωB97M-V": 130.4, "PBE0-D3(BJ)": 108.9, "r²SCAN-D4": 78.2, "LC-ωPBE-D3(BJ)": 147.2, "ωB97M-V in C-PCM": 142.1}, {"member": "GeH(SiH₃)(OH)–SiH₃", "ωB97M-V": 80.7, "PBE0-D3(BJ)": 73.2, "r²SCAN-D4": 55.1, "LC-ωPBE-D3(BJ)": 95.8, "ωB97M-V in C-PCM": 85.7}], "agreement": {"margin": 4.0, "all methods": {"on_each_member's_sign": {"agree": 2, "disagree": 0}, "on_each_pair's_order": {"agree": 1, "disagree": 0}}, "PBE0-D3(BJ) against ωB97M-V": {"on_each_member's_sign": {"agree": 2, "disagree": 0}, "on_each_pair's_order": {"agree": 1, "disagree": 0}, "mean_difference": -14.5, "mean_absolute_difference_as_percent_of_the_mean_size": 13.7, "mean_absolute_difference_in_changes_between_members_as_percent_of_their_mean_size": 28.2}, "r²SCAN-D4 against ωB97M-V": {"on_each_member's_sign": {"agree": 2, "disagree": 0}, "on_each_pair's_order": {"agree": 1, "disagree": 0}, "mean_difference": -38.9, "mean_absolute_difference_as_percent_of_the_mean_size": 36.9, "mean_absolute_difference_in_changes_between_members_as_percent_of_their_mean_size": 53.5}, "LC-ωPBE-D3(BJ) against ωB97M-V": {"on_each_member's_sign": {"agree": 2, "disagree": 0}, "on_each_pair's_order": {"agree": 1, "disagree": 0}, "mean_difference": 15.9, "mean_absolute_difference_as_percent_of_the_mean_size": 15.1, "mean_absolute_difference_in_changes_between_members_as_percent_of_their_mean_size": 3.4}, "ωB97M-V in C-PCM against ωB97M-V": {"on_each_member's_sign": {"agree": 2, "disagree": 0}, "on_each_pair's_order": {"agree": 1, "disagree": 0}, "mean_difference": 8.35, "mean_absolute_difference_as_percent_of_the_mean_size": 7.9, "mean_absolute_difference_in_changes_between_members_as_percent_of_their_mean_size": 13.5}}}, {"quantity": "the free energy of the whole reaction with the neutral reagent, between separate molecules with no explicit water at 25 °C, in kJ/mol", "methods_and_checks": ["Each cluster is a free molecule, whose name gives the bond that breaks after a dash, or as atoms 1 and 2 of its SMILES, and one step's rate isn't a film's etch rate. The functionals' values are def2-TZVPD single points by PySCF 2.15.1, in SMD water unless another continuum is named, on B3LYP-D4's structures, which a learned potential proposed, and with B3LYP-D4's vibrations. Any CCSD(T) is Psi4 1.11's DLPNO, with MP2's correction to the basis limit and ωB97M-V's solvation. The separate reactants are the cluster alone, and the etchant with its waters, each at 1 mol/L but for water, which is pure.", "Against eight measured equilibria, ωB97M-V's net reactions are 28 kJ/mol (109%) too favourable for the four in which HF replaces a borate's OH, and 6 (47%) off on average for the rest."], "members": [{"member": "GeH₂(SiH₃)–SiH₃", "ωB97M-V": -440.6, "PBE0-D3(BJ)": -419.1, "r²SCAN-D4": -422.3, "LC-ωPBE-D3(BJ)": -437.4, "CCSD(T)": -444.2, "ωB97M-V in C-PCM": -437.7}, {"member": "GeH(SiH₃)(OH)–SiH₃", "ωB97M-V": -469.3, "PBE0-D3(BJ)": -447.3, "r²SCAN-D4": -452.0, "LC-ωPBE-D3(BJ)": -466.6, "CCSD(T)": -474.1, "ωB97M-V in C-PCM": -467.7}, {"member": "Ge(SiH₃)(OH)₂–SiH₃", "ωB97M-V": -478.7, "PBE0-D3(BJ)": -456.8, "r²SCAN-D4": -463.4, "LC-ωPBE-D3(BJ)": -475.3, "CCSD(T)": -485.1, "ωB97M-V in C-PCM": -478.3}], "agreement": {"margin": 4.0, "all methods": {"on_each_member's_sign": {"agree": 3, "disagree": 0}, "on_each_pair's_order": {"agree": 3, "disagree": 0}}, "PBE0-D3(BJ) against ωB97M-V": {"on_each_member's_sign": {"agree": 3, "disagree": 0}, "on_each_pair's_order": {"agree": 3, "disagree": 0}, "mean_difference": 21.8, "mean_absolute_difference_as_percent_of_the_mean_size": 4.7, "mean_absolute_difference_in_changes_between_members_as_percent_of_their_mean_size": 1.3}, "r²SCAN-D4 against ωB97M-V": {"on_each_member's_sign": {"agree": 3, "disagree": 0}, "on_each_pair's_order": {"agree": 3, "disagree": 0}, "mean_difference": 17.0, "mean_absolute_difference_as_percent_of_the_mean_size": 3.7, "mean_absolute_difference_in_changes_between_members_as_percent_of_their_mean_size": 7.9}, "LC-ωPBE-D3(BJ) against ωB97M-V": {"on_each_member's_sign": {"agree": 3, "disagree": 0}, "on_each_pair's_order": {"agree": 3, "disagree": 0}, "mean_difference": 3.1, "mean_absolute_difference_as_percent_of_the_mean_size": 0.7, "mean_absolute_difference_in_changes_between_members_as_percent_of_their_mean_size": 1.8}, "CCSD(T) against ωB97M-V": {"on_each_member's_sign": {"agree": 3, "disagree": 0}, "on_each_pair's_order": {"agree": 3, "disagree": 0}, "mean_difference": -4.93, "mean_absolute_difference_as_percent_of_the_mean_size": 1.1, "mean_absolute_difference_in_changes_between_members_as_percent_of_their_mean_size": 7.3}, "ωB97M-V in C-PCM against ωB97M-V": {"on_each_member's_sign": {"agree": 3, "disagree": 0}, "on_each_pair's_order": {"agree": 3, "disagree": 0}, "mean_difference": 1.63, "mean_absolute_difference_as_percent_of_the_mean_size": 0.4, "mean_absolute_difference_in_changes_between_members_as_percent_of_their_mean_size": 6.6}}}]}